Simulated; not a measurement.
{"formula": "AgIn4SbSe8", "space_group": "R3m", "property": "relaxed structure and formation energy", "method": {"name": "r²SCAN+rVV10", "program": "dft", "known_error": "On compounds with a large volume per atom in our tests, it missed measured formation enthalpies by 0.06 eV per atom and volumes by 1.7% on average. Its competing phases and elements may have used one too. Put on one zero, their energies agreed within 0.13 meV per atom in nine of ten, but about one magnetic run in fifty ended in another state."}, "notes": ["A learned potential took the relaxation's first steps, and DFT finished it. No distortion of lower symmetry was looked for, except any that an order of spins or orbitals brings, so the crystal may be unstable against one.", "The values with spin–orbit coupling rest on a further run, with no atom moved. All the others leave it out.", "The hull is built from a list of measured and predicted phases of these elements, in the same method. Most of those were relaxed by a learned potential and then loosely by DFT, which in a few left the potential's cell as it was.", "In our tests the cohesive energies of 22 transition metals missed by 0.4 eV per atom on average, and a compound carries its elements' errors in proportion.", "The states at the Fermi level are averaged over about 0.1 eV.", "A label such as In1 counts that element's sites, in the structure's order.", "The formation energy is relative to fcc Ag, fcc In, rhombohedral Sb and trigonal Se.", "Our list of phases has no other structure of this formula, so none was compared.", "r²SCAN+rVV10 puts Cu's and Ag's filled d levels too high, so such a compound's gap is typically 0.6 to 1.1 eV too narrow, and can close."], "values": {"formation_energy_eV_per_atom": -0.536, "energy_above_hull_meV_per_atom": 25, "cohesive_energy_eV_per_atom": 3.26, "band_gap_eV": 0.0, "states_at_fermi_level_per_eV_per_atom": 0.08, "unenhanced_sommerfeld_coefficient_mJ_per_K2_per_mol_of_atoms": 0.19, "density_g_per_cm3": 5.85, "volume_Å3_per_atom": 26.78, "magnetic_order": "none", "formation_energy_with_spin_orbit_eV_per_atom": -0.532, "band_gap_with_spin_orbit_eV": 0.0, "states_at_fermi_level_with_spin_orbit_per_eV_per_atom": 0.08, "dimensions_of_bonding": 3, "is_polar": true, "nearest_neighbours_Å": {"Ag–Se": 2.59, "In–Se": 2.61, "Sb–Se": 2.75}, "neighbours": {"Ag": "4 Se (1 at 2.59 and 3 at 2.62 Å) [AgSe₄ tetrahedron]", "In1": "4 Se (3 at 2.61 and 1 at 2.68 Å) [InSe₄ tetrahedron]", "In2": "6 Se at 2.71 to 2.85 Å [InSe₆ octahedron, angles 83 to 95°]", "Sb": "6 Se (3 at 2.75 and 3 at 2.95 Å) [SbSe₆ octahedron, angles 82 to 94°]", "Se1": "4 In (1 at 2.68 and 3 at 2.85 Å)", "Se2": "1 Ag at 2.59 Å and 3 In at 2.71 Å", "Se3": "1 Ag at 2.62 Å, 2 In at 2.72 Å and 1 Sb at 2.75 Å", "Se4": "3 In (1 at 2.61 and 2 at 2.80 Å) and 1 Sb at 2.95 Å"}, "shortest_distances_of_other_pairs_Å": {"In–Sb": 3.85, "In–In": 3.88}, "lowest_mixture_of_other_formulas": [{"formula": "AgIn3Se5", "space_group": "P1", "share_of_atoms": 0.643, "formation_energy_eV_per_atom": -0.6, "structure_is_by_analogy": true}, {"formula": "InSbSe3", "space_group": "Pnma", "share_of_atoms": 0.357, "formation_energy_eV_per_atom": -0.492, "structure_is_from": "the Materials Project"}], "energy_above_that_mixture_meV_per_atom": 25}, "structure": {"cell": {"a": 8.111, "c": 19.74}, "sites": [["Ag", "3a", 0, 0, 0], ["In", "3a", 0, 0, 0.2484], ["In", "9b", 0.1738, 0.8262, 0.4584], ["Sb", "3a", 0, 0, 0.6333], ["Se", "3a", 0, 0, 0.3844], ["Se", "3a", 0, 0, 0.8687], ["Se", "9b", 0.1594, 0.8406, 0.7139], ["Se", "9b", 0.1739, 0.8261, 0.2025]], "relaxed_in": "r²SCAN+rVV10", "before_relaxation": {"source": "a calculated one from the Alexandria database", "space_group": "R3m", "cell": {"a": 8.238, "c": 20.025}, "sites": [["Ag", "3a", 0, 0, 0], ["In", "3a", 0, 0, 0.2485], ["In", "9b", 0.1741, 0.8259, 0.4583], ["Sb", "3a", 0, 0, 0.6332], ["Se", "3a", 0, 0, 0.3854], ["Se", "3a", 0, 0, 0.8684], ["Se", "9b", 0.159, 0.841, 0.714], ["Se", "9b", 0.1752, 0.8248, 0.2033]]}}, "notes_on_the_results": {"notes": ["Through its 4 Se, Ag shares corners with 9 In and 3 Sb. Through its 4 Se, In1 shares corners with 9 In (In–Se–In 121 to 122°) and 3 Sb. Through its 6 Se, In2 shares edges with 4 In and 2 Sb, and corners with 3 Ag and 3 In (In–Se–In 121 to 122°). Through its 6 Se, Sb shares edges with 6 In, and corners with 3 Ag and 3 In.", "No lower state came from starting with parallel spins.", "It has no gap, as the valence and conduction bands overlap, by at least 0.23 eV.", "With spin–orbit coupling it has no gap, as the valence and conduction bands overlap by at least 0.23 eV. Without it there is none, as they overlap by at least 0.23 eV. The two overlaps come from different k-points, so a change in them needn't all be the coupling's."]}, "run_times": {"relaxation_and_ground_state": ["The learned potential PET-MAD, first guess at the structure, which DFT may not use (14 atoms): 18 s on 4 vCPUs (AMD EPYC).", "r²SCAN+rVV10 single point, 2 runs (14 atoms): 29 s (108 k-points, light settings) and 31 s (3×3×3 k-mesh, spin-polarised) on 4 vCPUs (AMD EPYC).", "r²SCAN+rVV10 single point, 3 runs (14 atoms): from 13 s (6×6×6 k-mesh) to 14 s (108 k-points, spin-polarised, light settings) on 16 vCPUs (AMD EPYC), summing to 40 s.", "r²SCAN+rVV10 relaxation (14 atoms, 5×5×5 k-mesh, 8 steps): 34 s on 16 vCPUs (AMD EPYC).", "r²SCAN+rVV10 single point with band energies, 4 runs (14 atoms, 5×5×5 k-mesh): from 13 s (bands at 15 k-points) to 65 s (bands at 249 k-points) on 16 vCPUs (AMD EPYC), summing to 1.9 min.", "r²SCAN+rVV10 single point with density of states (14 atoms, 4×4×4 k-mesh, 8×8×8 k-mesh for the density of states): 21 s on 16 vCPUs (AMD EPYC).", "r²SCAN+rVV10+SOC single point with density of states (14 atoms, 4×4×4 k-mesh, 8×8×8 k-mesh for the density of states): 50 s on 16 vCPUs (AMD EPYC).", "r²SCAN+rVV10+SOC single point with band energies (14 atoms, 4×4×4 k-mesh, bands at 10 k-points): 21 s on 16 vCPUs (Intel Xeon).", "Together these used 81 vCPU-minutes."]}}